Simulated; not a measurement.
{"formula": "Bi3In3S8", "space_group": "R-3m", "property": "Seebeck coefficient against doping and temperature", "of": {"carriers": "holes"}, "method": {"name": "Boltzmann equation at a constant relaxation time, on HSE06's bands with spin–orbit coupling, as our own script fitted them to its levels and r²SCAN's", "program": "The DFT code and BoltzTraP2 26.3.1", "known_error": "In our tests on five undoped semimetals at 300 K, it had the wrong sign in two, and missed the measured coefficients by 8 to 79 μV/K, while it gave another, Fe₂VAl, a false gap of about 1 eV. In later tests with the DFT code on ScAs and WSi₂, whose bands overlap by over 1 eV, it had the right signs, and missed their small coefficients by up to 7 μV/K. Our only test on a doped crystal whose bands overlap by over 0.1 eV in r²SCAN was Cu₃SbSe₄, which is really a semiconductor, and there it missed measured coefficients by up to 370 μV/K."}, "notes": ["Each mass is that of one parabolic band with as many holes and the same conductivity or Seebeck coefficient. Those are of the holes alone, and count the undoped crystal's own among them. The Seebeck mass is null where no such band was found.", "The values without an axis are for grains of all orientations side by side.", "While one sign of carrier conducts, the coefficient depends on how the relaxation time changes with energy, and not on its length. The second set of values has scattering in proportion to the density of states, which in doped crystals missed measurements by more, nearly always falling short, and sometimes had the wrong sign. Among undoped semimetals it had the measured sign in CoSi, NbP, NbAs, TaAs and ScAs, but on r²SCAN's bands not in Fe₂VAl.", "Doping only moves the Fermi level in the static crystal's bands, which is crude at 10²¹ per cm³. Phonon drag and polarons are left out, and whether the crystal can be so doped or so heated isn't calculated."], "caution": "Some of these results are doubtful; see the notes after them.", "structure": {"cell": {"a": 8.145, "c": 19.346}, "sites": [["Bi", "9d", 0.5, 0, 0.5], ["In", "3a", 0, 0, 0], ["In", "6c", 0, 0, 0.3817], ["S", "6c", 0, 0, 0.2487], ["S", "18h", 0.1568, 0.8432, 0.0806]], "relaxed_in": "r²SCAN+rVV10", "starting_structure": "a calculated one from the Alexandria database"}, "values": {"net_doping_per_cm3": [1e+18, 1e+19, 1e+20, 1e+21], "seebeck_coefficient_microvolt_per_K": {"300 K": [-4, -4, -4, -4], "600 K": [-7, -7, -7, -9], "900 K": [-9, -9, -9, -13]}, "seebeck_coefficient_with_scattering_by_density_of_states_microvolt_per_K": {"300 K": [11, 11, 13, 19], "600 K": [24, 24, 25, 26], "900 K": [32, 32, 32, 29]}, "seebeck_coefficient_by_axis_microvolt_per_K": {"a": {"300 K": [-5, -5, -5, -4], "600 K": [-7, -7, -7, -8], "900 K": [-9, -9, -9, -12]}, "c": {"300 K": [-3, -3, -3, -6], "600 K": [-6, -6, -7, -11], "900 K": [-8, -9, -9, -16]}}, "conductivity_over_relaxation_time_1e18_per_ohm_m_s": {"300 K": [170, 170, 170, 160], "600 K": [170, 170, 170, 160], "900 K": [170, 170, 170, 160]}, "conductivity_over_relaxation_time_by_axis_1e18_per_ohm_m_s": {"a": {"300 K": [200, 200, 200, 190], "600 K": [200, 200, 200, 190], "900 K": [200, 200, 200, 190]}, "c": {"300 K": [120, 120, 120, 110], "600 K": [120, 120, 120, 110], "900 K": [120, 120, 120, 110]}}, "undoped_seebeck_coefficient_microvolt_per_K": {"300 K": -4, "600 K": -7, "900 K": -9}, "undoped_seebeck_coefficient_with_scattering_by_density_of_states_microvolt_per_K": {"300 K": 11, "600 K": 24, "900 K": 32}, "undoped_seebeck_coefficient_by_axis_microvolt_per_K": {"a": {"300 K": -5, "600 K": -7, "900 K": -9}, "c": {"300 K": -3, "600 K": -6, "900 K": -8}}, "undoped_conductivity_over_relaxation_time_1e18_per_ohm_m_s": {"300 K": 170, "600 K": 170, "900 K": 170}, "undoped_conductivity_over_relaxation_time_by_axis_1e18_per_ohm_m_s": {"a": {"300 K": 200, "600 K": 200, "900 K": 200}, "c": {"300 K": 120, "600 K": 120, "900 K": 120}}, "undoped_carriers_of_each_sign_per_cm3": {"300 K": 2.2e+21, "600 K": 2.2e+21, "900 K": 2.2e+21}, "fermi_level_below_the_valence_band_top_eV": {"300 K": [0.5, 0.5, 0.51, 0.59], "600 K": [0.5, 0.5, 0.51, 0.6], "900 K": [0.51, 0.51, 0.52, 0.61]}, "conductivity_mass_in_electron_masses": {"300 K": [0.69, 0.69, 0.7, 0.78], "600 K": [0.7, 0.7, 0.71, 0.8], "900 K": [0.73, 0.73, 0.74, 0.83]}, "seebeck_mass_in_electron_masses": {"300 K": [null, null, null, null], "600 K": [0.23, 0.23, 0.21, null], "900 K": [0.23, 0.23, 0.21, null]}, "overlap_of_these_bands_eV": 1.9}, "ground_state": {"method": "r²SCAN+rVV10", "program": "dft", "energy_above_hull_meV_per_atom": 125, "magnetic_order": "none"}, "notes_on_the_results": {"notes": ["The bands are r²SCAN's, corrected by a fit to HSE06's own levels at 34 k-points. Near the edges the fit misses a point that is left out of it by about 5 meV, on average.", "The bands have an overlap of 1.90 eV, against an overlap of 1.75 eV in r²SCAN with spin–orbit coupling. A narrow gap or an overlap can change much with the method, and these results with it.", "Within 0.3 eV of their top, the valence bands have maxima at a point near k = (0.2, 0.35, 1.15) (2 valleys). Here k is in the reciprocal axes of the conventional cell. Valleys with a barrier of under 15 meV between them count as one.", "BoltzTraP2 interpolated the bands from 487 k-points that symmetry leaves distinct, and misses further points in and around the overlap by about 1 meV.", "If the real crystal has a gap, even HSE06 may leave it too narrow or closed, since the structure was relaxed without one, which can move the bonds that set it.", "The undoped crystal's own electrons and holes change the coefficient by 10 μV/K or more up to 10²¹ per cm³ at 300 K, up to 10²¹ at 600 K and up to 10²¹ at 900 K, and the second set's often at heavier doping and lower temperature too. Those values, of which some even have their sign reversed, hang on the overlap, and on giving electrons and holes the same relaxation time.", "The undoped values hang on the overlap, and the coefficient above all on the assumption that electrons and holes have the same relaxation time. At 300, 600 and 900 K the two sets disagree even in its sign, so the bands alone don't settle it.", "No doping that was calculated gives the coefficient the carriers' own sign, so they have no power factor.", "The remaining notes are on the crystal's structure and ground state.", "Spin–orbit coupling takes the ground state's density of states at the Fermi level from 0.22 to 0.32 per eV per atom."]}, "run_times": {"this_property": ["r²SCAN single point (14 atoms, 3×3×3 k-mesh): 6 s on 4 vCPUs (AMD EPYC).", "r²SCAN single point (14 atoms, 7×7×7 k-mesh): 6 s on 16 vCPUs (AMD EPYC).", "r²SCAN single point with band energies (14 atoms, 5×5×5 k-mesh, bands at 91 k-points): 11 s on 16 vCPUs (AMD EPYC).", "r²SCAN+SOC single point with band energies, 10 runs (14 atoms, 175 k-points): from 23 s (bands at 19 k-points) to 60 s (bands at 81 k-points) on 16 vCPUs (AMD EPYC), summing to 6.8 min.", "Gaussian-process model of a hybrid's correction to the bands, 3 runs: 1 s each on 4 vCPUs (AMD EPYC), summing to 3 s.", "HSE06+SOC single point with band energies, 3 runs (14 atoms, 16 k-points, light settings): from 95 s (bands at 12 k-points) to 98 s (bands at 9 k-points) on 32 vCPUs (AMD EPYC), summing to 4.8 min.", "BoltzTraP2, band interpolation and Boltzmann transport (14 atoms, 12 bands, 487 irreducible k-points): 9 s on 4 vCPUs (AMD EPYC).", "BoltzTraP2, band interpolation and search for valleys (14 atoms, 12 bands, 487 irreducible k-points): 6 s on 4 vCPUs (AMD EPYC).", "Together these used 4.5 vCPU-hours."]}}